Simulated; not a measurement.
{"formula": "TiFeSi", "space_group": "Pnma", "property": "plasma frequency and Fermi velocity", "method": {"name": "r²SCAN", "program": "The DFT code and BoltzTraP2 26.3.1", "known_error": "In our tests on 28 metals, its plasma frequencies missed the measured ones by 13% in the median and were mostly too high, most of all in the magnets Fe and FeSn, at 1.7 and 2.6 times the measured."}, "notes": ["BoltzTraP2 interpolated the bands from 1456 irreducible k-points. The sums over the Fermi surface are at 300 K, without spin–orbit coupling. The plasma frequency is Drude's, unscreened. All electrons are taken to have one mean free path λ, which isn't calculated. Correlations that make electrons heavier are left out.", "These are the figures of the magnetic order that is given, and can change much with that order.", "The remaining notes are on the crystal's structure and ground state.", "r²SCAN can give a metal moments that are too large, or that the real one lacks, and can choose the wrong order."], "caution": "The crystal's structure or ground state is in some doubt; see the notes after the results.", "values": {"plasma_frequency_eV": 1.65, "rms_fermi_velocity_1e5_m_per_s": 2.46, "resistivity_times_mean_free_path_1e-16_ohm_m2": 48.1, "lowest_plasma_frequency_eV": 1.56, "highest_plasma_frequency_eV": 1.74, "resistivity_times_mean_free_path_along_best_axis_1e-16_ohm_m2": 43.8, "resistivity_times_mean_free_path_along_worst_axis_1e-16_ohm_m2": 52.6, "spin_polarisation_of_current_percent": -37}, "structure": {"cell": {"a": 6.32, "b": 3.441, "c": 7.392}, "sites": [["Ti", "4c", -0.0392, 0.25, 0.1726], ["Fe", "4c", 0.3682, 0.25, 0.9389], ["Si", "4c", 0.243, 0.25, 0.6319]], "relaxed_in": "r²SCAN", "starting_structure": "a calculated one from the Alexandria database"}, "ground_state": {"method": "r²SCAN", "program": "dft", "energy_above_hull_meV_per_atom": 0, "magnetic_order": "ferromagnetic"}, "notes_on_the_results": {"notes": ["The plasma frequency is 1.74 eV along c, 1.65 along a and 1.56 along b, with a root mean square of 1.65.", "The resistivity times λ is 43.8 × 10⁻¹⁶ Ω m² along c, 48.6 along a and 52.6 along b, with a harmonic mean of 48.1.", "The mean plasma frequency is 0.93 eV for the majority spin and 1.37 eV for the minority spin, which add in squares. In these sums the two spins have 0.06 and 0.17 states per eV and atom, with root-mean-square velocities of 2.78 and 2.35 × 10⁵ m/s. With one relaxation time, the current's spin polarisation is 37%, in favour of the minority spin.", "The remaining notes are on the crystal's structure and ground state.", "The crystal's relaxation moved far from the starting structure."]}, "run_times": {"this_property": ["r²SCAN single point with band energies, 9 runs (12 atoms, 540 k-points, spin-polarised): from 18 s (bands at 485 k-points) to 74 s (bands at 550 k-points) on 16 vCPUs, summing to 5.6 min.", "BoltzTraP2, band interpolation and Boltzmann transport, 4 runs (12 atoms, 16 bands): from 4 s (96 irreducible k-points) to 14 s (1,456 irreducible k-points) on 4 vCPUs (AMD EPYC), summing to 27 s.", "Together these used 92 vCPU-minutes."]}}